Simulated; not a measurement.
{"formula": "K2AuI", "space_group": "P2_1/m", "property": "Bader charges", "method": {"name": "r²SCAN+rVV10, with Bader's analysis of the density", "program": "our DFT code", "known_error": "In our tests on over 100 crystals, our DFT code's and VASP's mean charges of an element differed by 0.01 e in the median, and by about 0.3 e at most, in perchlorates, where our DFT code's match a calculation with all the electrons."}, "notes": ["A Bader charge is not an oxidation state: in a salt it's usually smaller, and in an alloy it also counts how the atoms share the space.", "Our own script averages the atoms' charges, and gives any maximum of the density on a bond between two like atoms of a non-metal or metalloid to those atoms.", "The values leave out spin–orbit coupling.", "The remaining notes are on the crystal's structure and ground state.", "In our tests on compounds of Rh, Ir, Pd, Pt or Au with oxygen or a halogen, the gap in r²SCAN+rVV10 was typically 30 to 50% narrower than HSE06's, which may itself be too wide."], "values": {"mean_charges_e": {"K": 0.8, "Au": -0.78, "I": -0.81}, "mean_basin_volumes_Å3": {"K": 22.7, "Au": 42.8, "I": 57.4}}, "structure": {"cell": {"a": 6.698, "b": 4.884, "c": 9.128, "beta": 102.71}, "sites": [["K", "2e", 0.1708, 0.25, 0.1414], ["K", "2e", 0.3019, 0.25, 0.6885], ["Au", "2e", 0.6206, 0.25, 0.0355], ["I", "2e", 0.7761, 0.25, 0.5946]], "relaxed_in": "r²SCAN+rVV10", "starting_structure": "a calculated one from the Alexandria database"}, "ground_state": {"method": "r²SCAN+rVV10", "program": "our DFT code", "energy_above_hull_meV_per_atom": 40, "magnetic_order": "none"}, "run_times": {"this_property": ["Our DFT code, r²SCAN+rVV10 single point with Bader charges (8 atoms, 120 k-points): 41 s on 4 vCPUs (Intel Xeon)."]}}